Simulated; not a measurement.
{"material": "amorphous SiO₂/largely crystalline HfO₂ with an oxide layer of Te, at 10.9×10¹⁴ cations/cm²", "family": "thinner and thicker dipole layers between amorphous silica and largely crystalline hafnia", "design": {"dopant": "Te", "codopant": null, "share": 50, "cations": 12}, "added_cations_1e14_per_cm2": {"Te": 10.88}, "method": "Learned potentials made this structure. NEP89 quenched the two films, and PET-MAD relaxed them, and then, with every mass set to 25 u, melted the middle of the stack at 5000 K, held it at 3200 K for 4.5 ps, cooled it to 1400 K in 9 ps and then to 100 K, and relaxed it. r²SCAN at 500 eV (PAW, Γ point, dipole correction) then relaxed it for up to 12 steps, towards 0.12 eV/Å. Atoms tagged 0 stayed where the potentials put them, and those tagged 2 moved as one body. The undoped stacks' and crystalline oxides' values were calculated beforehand in the DFT code, with the same PAW files. A threshold shift is the vacuum step of a blank, which is the same stack with a layer of HfO₂, less this stack's. The blank's layer has as many cations as this one. What HSE06 adds to the blank is taken from a blank with eight. No cell was tested for whether bonds still join the silica to the hafnia.", "check_against_measurements": "At this dose the method failed its check. With La, Al and Y, mean shifts from the blank were 0.37 V off, where predicting no shift gives 0.29, though the three came out in the measured order. From the stack with no layer, which wasn't the check's zero, they were 0.20 V off. The measured values were interpolated or scaled from other doses, and the other elements and quantities are unchecked at this one. No measured shift was compared for Te.", "limits": "There is no silicon channel, gate metal or fixed charge, and the layer was put at the interface by hand. The potentials have no explicit long-range electrostatics. PET-MAD's energies favour large dipoles more than r²SCAN's do, so it probably exaggerates differences between layers. The slab's free faces can set its gap. The melt's height is fixed by an assumed volume for each oxide, which the added thickness mostly repeats.", "note": "This is one small glass. Its step scatters from glass to glass by 0.6 to 1.2 V, depending on the layer, so only the mean of many is a prediction. A state's shares are as the DFT code divides it among the atoms, and another division would give other shares.", "zero_of_the_shifts": "The blank only adds HfO₂ to HfO₂, which should shift nothing, yet its vacuum step lies 0.41 ± 0.05 V from that of the stack with no layer, for an unknown cause. So the zero of these shifts is unsure by about that much, and those from the blank were mostly more negative than the measured ones.", "threshold_shift_of_all_cells_V": {"mean": -0.941, "standard_error": 0.08, "cells": 128, "mean_from_the_stack_with_no_layer": -0.531}, "r2SCAN": {"vacuum_step_hafnia_less_silica_eV": 0.137, "slab_gap_eV": 2.677, "highest_filled_state_shares": {"O": 0.93, "Si": 0.0, "Hf": 0.06, "Te": 0.01}, "lowest_empty_state_shares": {"O": 0.44, "Si": 0.01, "Hf": 0.0, "Te": 0.54}, "threshold_shift_V": -1.545, "largest_force_left_eV_per_angstrom": 0.08, "dopants": {"Te": {"effective_coordination_number": 3.28, "oxygen_bond_angstrom": 1.925, "share_of_its_oxygens_on_Si": 0.22, "share_of_its_oxygens_on_Hf": 0.59}}, "Si_O_Si_bridges": 44, "oxygens_on_one_Si": 8, "O_O_bonds": 0}, "structure_from_the_learned_potentials": {"cell_angstrom": [10.5, 10.5, 32.0], "elements": "O O Si O O O O O O O Si O O O Si Si O O Si Si O O Si Si O O Si O Si Si O Si Si Si Si Si O Si Si O Si O Si O O O O O Si O O O O O O Si O O O O O O O Si O O Si O O O O O Hf O O Hf O O O O O Hf Hf Hf O Hf O O O O Hf O O O Hf O O Hf Hf O O O O O O O Hf O O O Hf Hf Hf O O O O O O O O Hf O O O Hf Hf Hf O Hf O Hf O O Hf O O O O Hf Hf Hf O O Te O O Te Te O O O O O Te O Te O O O O O Te Te O O Te Te O O O O O O Te Te O O O Te", "tags": "010111010010110100001001011111000111000000000101000011110111110111111000211212212211112222212211112211211212211121122121221121121222211211221221111111111111111111111111111111111111", "positions_angstrom": [[8.918, 8.432, 8.415], [1.249, 8.615, 12.582], [9.775, 1.052, 7.181], [7.992, 10.207, 10.226], [9.773, 8.197, 10.853], [5.634, 0.643, 11.117], [4.837, 8.443, 8.013], [3.079, 3.65, 15.451], [6.283, 1.078, 8.629], [0.777, 1.049, 6.594], [6.522, 7.808, 11.952], [5.702, 6.305, 5.585], [0.778, 0.406, 13.889], [4.808, 6.674, 9.98], [7.134, 6.383, 6.457], [3.209, 2.515, 14.313], [3.78, 4.45, 5.33], [2.109, 9.531, 5.469], [1.842, 8.138, 6.31], [5.511, 2.351, 7.983], [9.448, 9.155, 15.047], [2.535, 3.349, 7.283], [4.111, 5.93, 5.98], [7.715, 3.89, 10.338], [6.579, 3.515, 7.76], [5.951, 6.306, 12.256], [0.65, 0.993, 9.941], [3.625, 5.184, 11.595], [0.874, 8.402, 11.014], [8.508, 8.671, 9.949], [4.159, 5.885, 7.604], [8.142, 3.76, 7.482], [2.794, 3.078, 8.852], [0.738, 3.082, 12.341], [2.158, 5.382, 10.85], [8.597, 4.218, 13.113], [8.94, 2.442, 6.882], [2.239, 0.499, 6.167], [9.228, 8.556, 6.824], [8.087, 7.658, 6.055], [5.133, 6.892, 8.448], [8.111, 5.044, 6.457], [3.501, 2.99, 6.019], [4.367, 2.756, 9.052], [4.866, 2.257, 6.509], [0.282, 1.879, 11.289], [2.849, 6.98, 5.662], [6.167, 4.458, 10.432], [3.508, 9.333, 8.342], [3.264, 0.193, 7.448], [6.653, 6.576, 7.999], [2.259, 8.384, 7.879], [7.254, 7.806, 10.5], [1.029, 9.912, 10.286], [1.054, 4.552, 11.703], [4.448, 10.043, 11.307], [0.204, 7.961, 6.367], [2.329, 4.496, 9.503], [7.602, 2.28, 10.575], [7.225, 3.324, 13.339], [3.922, 9.061, 16.131], [3.311, 0.078, 12.35], [8.663, 4.085, 8.993], [6.901, 0.904, 10.122], [3.702, 9.711, 9.906], [8.538, 4.591, 11.533], [5.132, 5.532, 11.087], [1.935, 1.809, 9.379], [9.963, 3.347, 13.322], [9.102, 10.183, 6.572], [2.8, 1.732, 5.236], [9.939, 0.973, 8.801], [10.268, 7.978, 26.337], [0.996, 0.867, 20.134], [6.032, 0.996, 20.248], [6.768, 2.73, 26.339], [8.598, 10.492, 23.042], [1.521, 4.024, 26.711], [3.268, 1.255, 24.95], [5.962, 5.537, 16.347], [10.266, 9.23, 24.753], [3.268, 2.729, 26.337], [6.585, 4.263, 22.479], [3.366, 3.973, 22.593], [8.762, 0.685, 20.251], [10.129, 0.809, 21.912], [8.518, 1.585, 26.764], [3.268, 6.506, 24.952], [6.769, 6.505, 24.951], [8.516, 9.274, 26.711], [8.518, 5.393, 25.239], [8.678, 7.688, 22.946], [10.269, 6.508, 24.948], [1.517, 1.583, 26.762], [9.866, 8.327, 16.845], [4.923, 10.403, 22.982], [6.128, 3.754, 18.555], [10.238, 4.52, 22.558], [3.268, 7.979, 26.338], [5.018, 1.583, 26.763], [1.016, 10.404, 23.048], [6.518, 8.851, 15.422], [10.267, 1.256, 24.951], [10.355, 2.739, 21.885], [2.666, 6.399, 15.449], [5.018, 6.833, 26.763], [0.045, 8.422, 22.914], [6.767, 9.229, 24.755], [10.267, 3.98, 24.757], [7.678, 3.124, 21.103], [1.577, 9.348, 19.865], [3.42, 0.588, 17.197], [6.769, 7.978, 26.338], [1.606, 4.938, 23.129], [0.53, 6.673, 17.117], [5.014, 4.024, 26.712], [8.514, 4.025, 26.713], [4.916, 5.17, 23.182], [6.768, 1.256, 24.952], [9.162, 7.241, 18.9], [8.52, 6.833, 26.764], [5.018, 0.143, 25.238], [7.142, 8.838, 20.704], [1.839, 7.715, 22.778], [3.268, 3.979, 24.753], [4.377, 1.091, 21.413], [8.711, 9.168, 19.623], [1.517, 0.144, 25.236], [3.481, 4.769, 20.729], [5.018, 5.394, 25.239], [5.017, 9.273, 26.712], [8.516, 0.144, 25.238], [6.768, 3.978, 24.755], [5.426, 7.791, 22.982], [3.682, 8.568, 22.605], [1.516, 9.274, 26.709], [3.127, 9.908, 21.125], [10.489, 9.435, 18.412], [3.268, 9.228, 24.754], [10.268, 2.729, 26.339], [7.089, 8.782, 22.688], [1.517, 5.394, 25.239], [1.517, 6.833, 26.764], [5.161, 2.769, 22.355], [4.694, 6.005, 19.962], [2.763, 9.622, 18.305], [1.816, 1.793, 17.584], [1.962, 2.396, 19.431], [2.652, 7.795, 16.896], [5.481, 0.358, 17.264], [1.661, 6.969, 10.622], [4.69, 2.685, 13.655], [1.445, 7.336, 19.607], [8.379, 7.01, 16.194], [7.044, 4.211, 17.014], [3.671, 1.551, 19.258], [0.134, 6.037, 19.219], [4.013, 7.523, 20.786], [2.742, 2.289, 21.651], [8.478, 1.152, 14.439], [10.245, 5.879, 21.117], [8.394, 4.972, 23.148], [1.685, 4.841, 16.132], [7.447, 2.016, 19.624], [1.314, 8.836, 16.016], [6.24, 5.537, 20.942], [6.409, 1.869, 14.211], [7.163, 6.893, 14.792], [2.057, 2.666, 13.181], [7.58, 8.145, 13.134], [10.279, 9.213, 21.055], [7.917, 9.438, 17.736], [5.205, 8.767, 11.959], [8.532, 5.471, 14.1], [2.306, 9.741, 13.842], [6.042, 9.048, 17.224], [6.388, 2.651, 15.943], [2.294, 4.754, 17.86], [3.143, 1.038, 15.081], [9.402, 10.27, 13.599]]}, "structure_after_r2SCAN": {"cell_angstrom": [10.5, 10.5, 32.0], "elements": "O O Si O O O O O O O Si O O O Si Si O O Si Si O O Si Si O O Si O Si Si O Si Si Si Si Si O Si Si O Si O Si O O O O O Si O O O O O O Si O O O O O O O Si O O Si O O O O O Hf O O Hf O O O O O Hf Hf Hf O Hf O O O O Hf O O O Hf O O Hf Hf O O O O O O O Hf O O O Hf Hf Hf O O O O O O O O Hf O O O Hf Hf Hf O Hf O Hf O O Hf O O O O Hf Hf Hf O O Te O O Te Te O O O O O Te O Te O O O O O Te Te O O Te Te O O O O O O Te Te O O O Te", "tags": "010111010010110100001001011111000111000000000101000011110111110111111000211212212211112222212211112211211212211121122121221121121222211211221221111111111111111111111111111111111111", "positions_angstrom": [[8.918, 8.432, 8.415], [1.247, 8.599, 12.566], [9.775, 1.052, 7.181], [7.974, 10.182, 10.213], [9.777, 8.187, 10.843], [5.625, 0.614, 11.116], [4.837, 8.443, 8.013], [3.137, 3.474, 15.487], [6.283, 1.078, 8.629], [0.777, 1.049, 6.594], [6.537, 7.75, 11.986], [5.702, 6.305, 5.585], [0.768, 0.3, 13.969], [4.809, 6.658, 9.974], [7.134, 6.383, 6.457], [3.213, 2.367, 14.319], [3.78, 4.45, 5.33], [2.109, 9.531, 5.469], [1.842, 8.138, 6.31], [5.511, 2.351, 7.983], [9.39, 9.142, 15.156], [2.535, 3.349, 7.283], [4.111, 5.93, 5.98], [7.715, 3.868, 10.338], [6.579, 3.515, 7.76], [5.94, 6.252, 12.244], [0.662, 0.971, 9.937], [3.626, 5.145, 11.571], [0.877, 8.383, 11.012], [8.504, 8.65, 9.957], [4.159, 5.885, 7.604], [8.142, 3.76, 7.482], [2.794, 3.078, 8.852], [0.742, 3.026, 12.362], [2.146, 5.351, 10.86], [8.568, 4.121, 13.118], [8.94, 2.442, 6.882], [2.239, 0.499, 6.167], [9.228, 8.556, 6.824], [8.087, 7.658, 6.055], [5.133, 6.892, 8.448], [8.111, 5.044, 6.457], [3.501, 2.99, 6.019], [4.367, 2.756, 9.052], [4.866, 2.257, 6.509], [0.3, 1.832, 11.293], [2.849, 6.98, 5.662], [6.168, 4.438, 10.399], [3.508, 9.333, 8.342], [3.264, 0.193, 7.448], [6.653, 6.576, 7.999], [2.259, 8.384, 7.879], [7.273, 7.767, 10.528], [1.037, 9.888, 10.251], [1.074, 4.492, 11.721], [4.451, 9.999, 11.327], [0.204, 7.961, 6.367], [2.312, 4.485, 9.495], [7.604, 2.256, 10.557], [7.207, 3.2, 13.293], [3.853, 8.902, 16.172], [3.316, 0.004, 12.377], [8.663, 4.085, 8.993], [6.889, 0.884, 10.127], [3.705, 9.69, 9.909], [8.532, 4.541, 11.543], [5.129, 5.5, 11.069], [1.938, 1.799, 9.36], [9.953, 3.283, 13.314], [9.102, 10.183, 6.572], [2.8, 1.732, 5.236], [9.939, 0.973, 8.801], [10.138, 7.624, 26.394], [0.886, 0.556, 20.173], [5.931, 0.599, 20.343], [6.638, 2.376, 26.397], [8.477, 10.13, 23.083], [1.391, 3.669, 26.768], [3.138, 0.901, 25.007], [5.999, 5.41, 16.452], [10.136, 8.875, 24.811], [3.138, 2.375, 26.394], [6.459, 3.91, 22.539], [3.234, 3.645, 22.661], [8.644, 0.346, 20.282], [10.001, 0.476, 21.972], [8.388, 1.23, 26.821], [3.138, 6.152, 25.009], [6.639, 6.151, 25.008], [8.387, 8.919, 26.769], [8.388, 5.039, 25.296], [8.568, 7.328, 22.971], [10.139, 6.153, 25.005], [1.387, 1.228, 26.819], [9.852, 8.127, 16.85], [4.798, 10.048, 23.045], [5.943, 3.456, 18.513], [10.109, 4.184, 22.601], [3.138, 7.625, 26.396], [4.888, 1.229, 26.82], [0.886, 10.072, 23.095], [6.446, 8.653, 15.503], [10.138, 0.902, 25.008], [10.211, 2.402, 21.952], [2.677, 6.201, 15.458], [4.889, 6.479, 26.821], [-0.079, 8.098, 22.972], [6.637, 8.874, 24.812], [10.137, 3.626, 24.814], [7.524, 2.73, 21.178], [1.492, 9.028, 19.934], [3.347, 0.356, 17.289], [6.64, 7.624, 26.396], [1.473, 4.59, 23.177], [0.52, 6.477, 17.123], [4.884, 3.67, 26.769], [8.385, 3.671, 26.771], [4.782, 4.821, 23.229], [6.638, 0.902, 25.009], [9.083, 6.903, 18.936], [8.39, 6.478, 26.821], [4.888, -0.212, 25.296], [7.036, 8.472, 20.749], [1.704, 7.379, 22.826], [3.138, 3.625, 24.811], [4.273, 0.749, 21.489], [8.612, 8.795, 19.696], [1.387, -0.211, 25.293], [3.348, 4.437, 20.787], [4.888, 5.039, 25.296], [4.887, 8.919, 26.769], [8.387, -0.21, 25.296], [6.638, 3.624, 24.813], [5.308, 7.441, 23.032], [3.565, 8.226, 22.68], [1.386, 8.919, 26.767], [3.019, 9.578, 21.189], [10.407, 9.125, 18.471], [3.138, 8.873, 24.811], [10.138, 2.375, 26.397], [6.975, 8.424, 22.746], [1.387, 5.039, 25.296], [1.387, 6.479, 26.821], [5.015, 2.419, 22.434], [4.547, 5.672, 20.021], [2.653, 9.375, 18.351], [1.772, 1.554, 17.654], [1.875, 2.081, 19.552], [2.606, 7.587, 16.9], [5.429, 0.161, 17.35], [1.649, 6.931, 10.623], [4.678, 2.505, 13.629], [1.357, 7.019, 19.663], [8.359, 6.869, 16.167], [6.977, 4.005, 17.113], [3.585, 1.252, 19.342], [0.073, 5.732, 19.223], [3.881, 7.174, 20.861], [2.61, 1.96, 21.668], [8.518, 1.107, 14.438], [10.144, 5.459, 21.076], [8.265, 4.62, 23.19], [1.724, 4.639, 16.163], [7.315, 1.635, 19.704], [1.283, 8.628, 16.01], [6.088, 5.152, 20.974], [6.41, 1.757, 14.193], [7.096, 6.734, 14.835], [2.048, 2.581, 13.205], [7.561, 8.03, 13.202], [10.182, 8.894, 21.097], [7.818, 9.194, 17.831], [5.231, 8.727, 11.953], [8.469, 5.358, 14.11], [2.32, 9.667, 13.886], [5.97, 8.852, 17.297], [6.36, 2.533, 15.901], [2.342, 4.584, 17.869], [3.1, 0.874, 15.066], [9.405, 10.175, 13.669]]}, "run_times": ["melt and quench of 2 cells with the learned potential PET-MAD, 64 runs (180 atoms): 2,871 to 10,060 s each on 4 vCPUs (AMD EPYC, Intel Xeon).", "r²SCAN relaxation, 128 runs (180 atoms): 181 to 1,734 s each on 16 vCPUs (AMD EPYC, Intel Xeon).", "HSE06 single point, 4 runs (180 atoms): 1,315 to 2,470 s each on 16 vCPUs (Intel Xeon)."]}